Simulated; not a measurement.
{"formula": "Sr3RhTiO7", "space_group": "I4mm", "property": "magnetic ordering temperature, exchange couplings and magnons", "method": {"name": "r²SCAN linear response, with a classical Monte Carlo", "program": "The DFT code and UppASD 6.0.2"}, "notes": ["These values belong to the calculated collinear order, which may well not be the real one, and another order would have others.", "The spins are turned slightly, with all the electrons free to relax, and the energy is mapped on E = −Σ J e·e over pairs of unit vectors, so a positive J favours parallel spins.", "The Curie–Weiss temperature is much rougher than an ordering temperature, and can have the wrong sign where couplings compete.", "A coupling's neighbours are the number of such pairs that an atom of its first site has, on average.", "An element's sites are numbered as they come in the structure.", "The remaining notes are on the crystal's structure and ground state.", "Without a U, r²SCAN can turn an insulating oxide or halide with moments into a metal.", "r²SCAN can give a metal moments that are too large, or that the real one lacks, and can choose the wrong order."], "caution": "Some of these results are doubtful; see the notes after them.", "values": {"curie_temperature_K": 226, "mean_field_temperature_K": 635, "curie_weiss_temperature_K": 635, "model_keeps_the_order": true, "magnon_bandwidth_meV": 687, "mean_spins_with_what_they_induce_μB": {"Rh": 1.09}, "chief_couplings": [{"pair": "Rh–Rh", "distance_Å": 3.9, "neighbours": 4, "J_meV": 49.4}, {"pair": "Rh–Rh", "distance_Å": 5.52, "neighbours": 4, "J_meV": -11.8}, {"pair": "Rh–Rh", "distance_Å": 7.81, "neighbours": 4, "J_meV": 6.4}, {"pair": "Rh–Rh", "distance_Å": 8.73, "neighbours": 8, "J_meV": -1.2}]}, "structure": {"cell": {"a": 3.905, "c": 20.404}, "sites": [["Sr", "2a", 0, 0, 0], ["Sr", "2a", 0, 0, 0.1835], ["Sr", "2a", 0, 0, 0.3689], ["Rh", "2a", 0, 0, 0.7819], ["Ti", "2a", 0, 0, 0.5863], ["O", "2a", 0, 0, 0.4908], ["O", "2a", 0, 0, 0.6828], ["O", "2a", 0, 0, 0.8808], ["O", "4b", 0, 0.5, 0.0874], ["O", "4b", 0, 0.5, 0.2801]], "relaxed_in": "r²SCAN", "starting_structure": "a calculated one, made by putting other elements into a structure from the Materials Project or the Crystallography Open Database and relaxing it with the learned potential PET-OMat"}, "ground_state": {"method": "r²SCAN", "program": "dft", "energy_above_hull_meV_per_atom": 13, "magnetic_order": "ferromagnetic", "kind_of_order_is_decided_in_this_method": false}, "notes_on_the_results": {"notes": ["An oxide or a halide without a gap is often a false metal, whose couplings can be far from the real crystal's.", "In this calculation it is a metal. The moment on O5 (0.18 μB) counts as induced, and not as a spin. Induced moments are by Hirshfeld's partitioning.", "All of one atom's couplings add up to: Rh +164 meV. The model fades them out between 12 and 24 Å, and each sum is of the faded ones, though the chief couplings are given whole.", "In the model this order is stable against every small turn, so no spiral, canting or other order lies lower. But the DFT code, with all the couplings that its k-mesh gives and none faded out, warned that the order is unstable. So it is doubtful that the order holds, though the model keeps it.", "In one direction its order has next to no stiffness, since its layers or chains are hardly coupled or since couplings cancel, and a lone layer or chain of such spins never quite orders. So the Monte Carlo's figure is only an estimate: the temperature at which the order spreads across the finite sample that was simulated, or across one of its layers. Whether and where the real crystal orders would depend on its anisotropy and on quantum fluctuations, which are left out.", "The magnons are from linear spin-wave theory without anisotropy, and some spins twist almost freely, at least in one direction, so no stiffness is given for the long waves. The higher magnons would be broadened by the electrons' spin flips. The model holds these small moments at a fixed size, so its magnons may be far off.", "The response is on a k-mesh of 675 points, with a smearing of 0.1 eV.", "Moments this small change their size as they turn, which the model leaves out, so the temperatures may be wrong by a factor of two or more.", "A metal's distant couplings converge slowly. In our test on 142 metals of up to 16 atoms, by the force theorem, a k-mesh 1.5 times as fine, with the couplings faded out by 36 Å, changed the mean-field temperature by a median 1%. It changed those stiffnesses and magnon speeds that we would give as values by a median 3%, and one in ten by over 14%, and it reversed the order's stability against small turns in 9 of the metals.", "The remaining notes are on the crystal's structure and ground state.", "The magnetic order is undecided, since the lowest states are too close to rank with confidence.", "The ground state leaves out spin–orbit coupling, which is strong on Rh, and can change or remove the moments, and with them the order and any gap."]}, "run_times": {"this_property": ["r²SCAN single point (12 atoms, 100 k-points, spin-polarised, light settings): 12 s on 4 vCPUs (AMD EPYC).", "r²SCAN single point with exchange couplings (12 atoms, 675 k-points, spin-polarised): 3.4 min on 8 vCPUs (Intel Xeon).", "UppASD, classical Heisenberg Monte Carlo temperature scan with the model's ground state and spin waves (1 spin and 193 couplings per cell, supercells of some thousands of spins): 3.7 min on 2 vCPUs (AMD EPYC).", "Together these used 35 vCPU-minutes."]}}